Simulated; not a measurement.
{"molecule": "TaH2", "what": "The cross section and rate for the ionisation of tantalum dihydride by electrons, with its polarisability, in the gas", "formula": "H2Ta", "about": "Each species is calculated as one molecule in vacuum, in its lowest form found. Molecules are chosen to fill series, and some have never been made.", "series": ["The ions of MH2, in the gas", "The ions of TaHX, in the gas", "The ions of TaX2, in the gas", "The ions of TaHₙ, in the gas", "The ions of TaH2Fₙ, in the gas", "The ions of TaH₂₋ₙFₙ, in the gas", "The ions of TaH2Clₙ, in the gas", "The ions of TaH₂₋ₙClₙ, in the gas"], "method": {"structure": "The lowest form found of the neutral, a quartet, from starts that the learned potential OrbMol-v2 proposed. It was relaxed in ωB97X-D3(BJ), in PySCF.", "cross_section": "The binary-encounter-Bethe (BEB) model of Kim and Rudd (Phys. Rev. A 50, 3954), a formula with no fitted constant, on the binding and kinetic energies of Hartree–Fock orbitals from PySCF 2.15.1. Those are in def2-TZVP. The level with the largest share (55%) of the orbital that ωB97X-D3(BJ)'s ion lacks is moved to ωB97M-V's vertical ionisation energy, as is any that lies above that, and the others keep Hartree–Fock's energies, which are often too deep. The rates depend strongly on those levels, so they're rougher than the peak. It's the total over all the ions that a collision gives, but leaves out excitation followed by autoionisation. Orbitals of like energies are listed together. Atoms beyond Ne have that basis uncontracted, and SBKJC core potentials, after Huo and Kim (Chem. Phys. Lett. 319, 576). Ionisation from those cores is left out.", "on_G₀W₀'s_levels": "The same sum, on ωB97X-D3(BJ)'s orbitals in that basis, with their binding energies from PySCF's G₀W₀ (density-fitted, by analytic continuation), and with no level moved. Each estimates a band of the photoelectron spectrum, without spin–orbit coupling, though beyond about 20 eV a real band often breaks up into satellites. Levels that DFT puts deeper than 40 eV only keep DFT's energies, and are marked so. A level's make-up is Löwdin's, in the free atoms' orbitals. Each spin has levels of its own, which only roughly stand for the ion's multiplets.", "dipole_and_polarisability": "ωB97M-V without its VV10 term, in PySCF, with all electrons in x2c-TZVPPall and diffuse functions. The polarisability is the electronic part alone, from the dipole in small static fields."}, "checks_against_measurements": ["On 1 measured peak cross section of a transition metal's compound, BEB on Hartree–Fock's levels is off by 0.30 Å² (2.0%), but that is too few to judge. BEB on G₀W₀'s levels is off by 9.7%.", "The rates, and the cross sections away from the peak, aren't checked.", "On 23 measured first photoelectron bands of transition metals' compounds (mostly closed shells), G₀W₀ is off by a mean of 0.25 eV (2.6%) and at most 0.7 eV, which passes the limit of 5% that was set beforehand. Their deeper levels aren't checked.", "On 16 measured polarisabilities (of hydrides, halides, three metallocenes and OsO4), ωB97M-V is off by a mean of 0.31 Å³ (3.6%), which passes the limit of 6% that was set beforehand, as do its trends. It had no case like this one, so this counts as unchecked."], "doubts": ["Some of these results are doubtful; see the notes after them."], "vertical_ionisation_energy_eV": {"ωB97M-V": 7.46, "PBE0-D3(BJ)": 7.56, "r²SCAN-D4": 7.59, "B2GP-PLYP-D3(BJ)": 7.4, "CCSD(T)": 7.44}, "Hartree–Fock_orbitals_[binding_eV,kinetic_eV,electrons]": [[8.5, 26.7, 1], [8.7, 37.9, 1], [8.8, 33.8, 1, "moved to the ionisation energy"], [10.8, 17.8, 1], [11.1, 20.2, 1], [12.2, 15.3, 1], [12.5, 16.6, 1], [46.2, 47.5, 2], [47.5, 46.6, 1], [50.2, 45.8, 3], [86.0, 36.1, 1], [88.4, 35.4, 1]], "BEB_cross_section_Å²": {"8 eV": 0.0677, "10 eV": 0.603, "12 eV": 1.36, "15 eV": 2.81, "20 eV": 4.61, "30 eV": 6.41, "50 eV": 7.22, "70 eV": 7.12, "100 eV": 6.58, "200 eV": 4.92, "500 eV": 2.78, "1000 eV": 1.66}, "its_peak": {"eV": 55, "Å²": 7.24}, "BEB_rate_coefficient_for_Maxwellian_electrons_m³_per_s": {"kT = 2 eV": {"value": 7.2e-16, "with_the_methods'_highest_and_lowest_ionisation_energies": [7e-16, 7.4e-16]}, "kT = 3 eV": {"value": 4.1e-15, "with_the_methods'_highest_and_lowest_ionisation_energies": [4e-15, 4.1e-15]}, "kT = 5 eV": {"value": 1.9e-14, "with_the_methods'_highest_and_lowest_ionisation_energies": [1.9e-14, 1.9e-14]}, "kT = 10 eV": {"value": 7.2e-14, "with_the_methods'_highest_and_lowest_ionisation_energies": [7.2e-14, 7.3e-14]}}, "on_G₀W₀'s_levels": {"G₀W₀_levels_[binding_eV,kinetic_eV,electrons,make-up]": [[7.4, 37.4, 1, "98% Ta 5d"], [7.6, 36.2, 1, "93% Ta 5d"], [8.1, 25.7, 1, "55% Ta 5d, 40% Ta 6s"], [10.2, 19.1, 1, "73% H 1s, 22% Ta 5d"], [10.5, 20.6, 1, "67% H 1s, 28% Ta 5d"], [11.5, 15.7, 1, "57% H 1s, 28% Ta 6s"], [11.9, 16.5, 1, "54% H 1s, 29% Ta 6s"], [43.0, 47.1, 2, "100% Ta 5p", "DFT's"], [43.8, 46.6, 1, "99% Ta 5p", "DFT's"], [44.9, 46.2, 3, "99% Ta 5p", "DFT's"], [78.5, 36.4, 2, "99% Ta 5s", "DFT's"]], "BEB_cross_section_Å²": {"8 eV": 0.123, "10 eV": 0.856, "12 eV": 1.83, "15 eV": 3.45, "20 eV": 5.35, "30 eV": 7.18, "50 eV": 7.97, "70 eV": 7.81, "100 eV": 7.19, "200 eV": 5.34, "500 eV": 3.0, "1000 eV": 1.79}, "its_peak": {"eV": 54, "Å²": 7.98}, "BEB_rate_coefficient_for_Maxwellian_electrons_m³_per_s": {"kT = 2 eV": 9.9e-16, "kT = 3 eV": 5.2e-15, "kT = 5 eV": 2.3e-14, "kT = 10 eV": 8.3e-14}, "agreement": "Its first level, at 7.40 eV, is 1% below ωB97M-V's vertical ionisation energy without its spin–orbit shift. Its peak is 10% above that on Hartree–Fock's levels, and its rate at kT = 3 eV is 28% above theirs."}, "in_ωB97M-V": {"dipole_moment_D": 1.91, "mean_polarisability_Å³": 9.47}, "atoms_in_ωB97X-D3(BJ)_Å": "Ta 0.000 0.000 0.000; H 1.662 0.695 0.011; H -1.344 0.741 -0.930", "notes_on_the_results": {"doubts": ["The doublet of TaH2 lies too close to its quartet to be sure of its spin."]}, "run_times": ["ωB97X-D3(BJ) relaxations of a neutral species, with its vibrations, and its single points in four functionals and with spin–orbit coupling, and its ions at that structure, its Hartree–Fock orbitals and its dipole in small fields, in PySCF (3 atoms): 348 s on 4 vCPUs (AMD EPYC).", "ωB97X-D3(BJ) single points of a neutral and its cation, with the neutral's Hartree–Fock orbitals and G0W0 levels, in PySCF (3 atoms): 10 s on 4 vCPUs (AMD EPYC)."]}